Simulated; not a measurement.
{"formula": "La2Co3CuGe4", "space_group": "P-4m2", "property": "magnetic ground state among collinear orders", "method": {"name": "r²SCAN", "program": "dft", "known_error": "On metals of V to Ni other than oxides and halides in our tests, it told rightly whether a magnet has a net moment or is an antiferromagnet in 82 of 96, made strong magnets' net moments 14% too large on average, and gave moments to 13 of 22 that have no magnetic order. Its competing phases and elements may have used any of our builds. Put on one zero, their energies agreed within 0.13 meV per atom in nine of ten, but about one magnetic run in fifty ended in another state."}, "notes": ["The moments are spins alone, and a site's is that within a sphere whose radius is about 0.4 of its atom's shortest bond.", "A label such as Co1 counts that element's sites, in the structure's order.", "r²SCAN puts the magnetic metals Cr, Fe and Co too low in energy beside many of their compounds, so one that has been made can seem unstable, most of all where that element is among its competing phases.", "Plain r²SCAN's moments in the antiferromagnetic metals that we tested were about right where the measured ones are large, but 1 to 2 μB too high where those are about 2 μB or less. Plain r²SCAN also gives moments, small or large, to many metals that have no magnetic order."], "caution": "Some of these results are doubtful; see the notes after them.", "structure": {"cell": {"a": 4.206, "c": 9.787}, "sites": [["La", "2g", 0, 0.5, 0.2532], ["Co", "1a", 0, 0, 0], ["Co", "2g", 0, 0.5, 0.619], ["Cu", "1b", 0.5, 0.5, 0], ["Ge", "1c", 0.5, 0.5, 0.5], ["Ge", "1d", 0, 0, 0.5], ["Ge", "2g", 0, 0.5, 0.8627]], "relaxed_in": "r²SCAN", "starting_structure": "a calculated one from the Alexandria database"}, "values": {"magnetic_order": "antiferromagnetic", "kind_of_order_is_decided_in_this_method": true, "net_moment_μB_per_formula_unit": 0.0, "site_moments_μB": {"Co1": [1.7, -1.7]}, "list_of_orders": [{"order": "the ground state's order (spins opposed in all of the Co1–Co1 pairs at 4.21 Å)", "energy_meV_per_magnetic_atom": -24}, {"order": "spins opposed in all of the Co2–Co2 pairs at 3.78 Å, none of the Co1–Co1 pairs at 4.21 Å and all of the Co1–Co2 pairs at 4.27 Å (0.3 to 1.6 μB on Co)", "energy_meV_per_magnetic_atom": -3.2}, {"order": "parallel spins", "energy_meV_per_magnetic_atom": 0}]}, "ground_state": {"method": "r²SCAN", "program": "dft", "energy_above_hull_meV_per_atom": 70}, "notes_on_the_results": {"notes": ["By their coarse meshes of k-points, the list's energies can be several meV off.", "Spins are opposed in all of the Co1–Co1 pairs at 4.21 Å and in none at 5.95 Å. The spins form alternating (110) layers, 3.0 Å apart.", "This is the lowest state found from eight collinear starts. The list's distances and energies, per magnetic atom, are from rougher runs with fewer k-points, on the structure relaxed from parallel spins. With the two compared states relaxed and with the full k-points, this state lies 29 meV per magnetic atom below parallel spins. The list leaves out further states, from −11.8 up. The atoms that count as magnetic here are 1/3 of the Co."]}}